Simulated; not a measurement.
{"film": "amorphous InGaZnO₄ (cooled at 3 K/ps)", "defect": "an oxygen vacancy", "method": "Plane-wave PAW DFT in VASP 6.6.1, with the potentials In_d, Ga_d_GW, Zn, O and H, at 450 eV, in a periodic amorphous cell of about 72 metal atoms, made self-consistent at the one k-point (¼, ¼, ¼). Each run begins with a rough one in PBEsol, which in a charged cell gives a BRMIX warning, as it starts from neutral atoms. Every run is a single point at a structure that r²SCAN relaxed in our DFT code, in a cell that a learned potential had quenched. A defect's structure is a minimum from a search about one site. It needn't be the lowest there, nor its charge the stable one. The cell has one defect for about 100 O, and a uniform background cancels any charge. Its O are matched to the perfect film's by the least movement, which also names any vacant site, and a distance from the defect is from the nearest of that site and its H. The O K edge is the absorption of X-rays by one O's 1s electron, in the dipole approximation, as the mean of three polarisations. The cell is made self-consistent, without spin, with a whole 1s electron or half of one taken from that O and from the cell, in the meta-GGA r²SCAN or LAK. With that density held, the empty levels are found at four special k-points. A line's energy is its level, plus the cost in total energy of the whole hole in the same functional, plus one constant for each method, which puts crystalline ZnO's highest peak at 537.6 eV, the median of seven published spectra, which span 1.1 eV. Lines are Gaussians, 1 eV wide at half height, and there are no vibrations or excitations of a second electron. Everything is for 528 to 548 eV. The edge is where the cross-section first reaches 0.25 Mb, the mean energy is weighted by it, and a peak is a maximum that stands out by 3% of the highest. An initial-state shift is the depth of r²SCAN's 1s level with no hole, less the mean in the perfect cell. For that, the levels of the half of the atoms that lie furthest from the defect are aligned with the perfect cell's. The O is the hydroxyl's, or at a vacancy the one within 4 Å whose level the vacancy changes most, up or down. It's compared with the O at the same site of the perfect film. A film's spectrum would be the mean over all its O. The initial-state shifts aren't corrected for the charged defect's periodic images or background. In, Ga and Zn count as bonded to O within 2.65, 2.35 and 2.5 Å, and to H within 2.45, 2.2 and 2.25, and H to O within 1.3.", "film's_making": "The film is modelled by 8 cubic, periodic and stoichiometric cells of 168 atoms, with no surface and no hydrogen of their own. A learned potential cooled each from a melt, at 3 K/ps from 1,900 to 700 K, at no pressure. r²SCAN relaxed the cells to zero pressure, though a cube keeps a shear stress of about 1 GPa, and aged them: it put a vacancy (neutral, and +2) or a proton at each O, or a hydride beside each metal atom, relaxed, undid that and relaxed again, and kept any form that was over 0.04 eV lower with no O–O or metal–metal bond. A wider search can still find lower ones. A sputtered or ALD film isn't made so, and its structure may differ.", "known_errors": "At three sites in r²SCAN with a whole hole, a 3×3×3 mesh in place of the four k-points changed the cross-section by 1% on average, and moved the edge and peaks by at most 0.1 eV, though a faint peak can come or go. No larger cell was tried, and no second code has repeated a spectrum.", "lab_check": "Six measured peaks of crystalline β-Ga₂O₃, In₂O₃ and Mg(OH)₂ were compared with our nearest ones. On the scale that we had fixed beforehand, from the highest peaks of ZnO and MgO, r²SCAN's with a whole hole were 1.0 eV off on average, or 30% of the peaks' spacing, which misses our bar of 15%. That matched different peaks of MgO, so after seeing the spectra we set the scale here on ZnO alone. On it the miss is 0.5 eV (15%) with a whole hole in either functional, which is no fresh test. Half a hole does as well on the oxides, but gives no separate first peak in the hydroxide. The heights weren't checked, and we found no measured spectrum of a film like these or of a defect.", "series": "O K edges: oxygen vacancies in amorphous InGaZnO₄ (cooled at 3 K/ps)", "cell": {"name": "cell 8, site 156", "atoms_with_no_defect": "In24 Ga24 Zn24 O96", "side_Å": 12.8, "film's_density_g/cm³": 5.88}, "charge": "+2", "metals_about_the_vacant_site_in_the_perfect_film": "In2Ga2", "atoms_within_4_Å_of_the_defect_or_described_below,_by_their_numbers_in_this_cell,_xyz_in_Å": "the vacant site: 0.00 0.00 0.00; O 101: -0.39 1.19 1.44; Ga 36: 1.49 1.11 0.78; Ga 26: 0.91 -0.80 -1.92; O 95: 2.13 0.50 -0.96; O 134: 1.64 -0.54 1.74; In 2: -1.14 2.11 -0.68; In 18: -0.43 -0.73 2.37; O 117: 0.13 0.98 -2.44; O 109: -0.71 -1.77 -1.84; O 84: 0.87 2.73 -0.23; O 160: -0.27 -2.58 1.38; Ga 33: -1.06 -2.75 -0.27; O 138: 1.90 -2.14 -0.87; O 112: -2.79 0.91 -0.93; Ga 28: 1.87 2.01 -2.05; Zn 60: 2.10 -2.49 1.16; O 100: 3.07 1.75 1.50; O 143: -2.55 -1.26 2.68; O 164: -2.87 -2.75 -0.12; Zn 69: -0.54 2.70 2.88", "O": "atom 101", "is": "the most changed O within 4 Å", "neighbours_(and_how_many_O_each_metal_has)": "Ga at 2.00 Å (5 O), Zn at 2.10 Å (4 O), In at 2.14 Å (5 O), In at 2.43 Å (6 O)", "from_the_defect_Å": 1.91, "in_the_perfect_film": "Zn at 1.97 Å (4 O), In at 2.10 Å (6 O), In at 2.27 Å (5 O), In at 2.45 Å (6 O)", "moved_from_there_Å": 1.22, "initial-state_shift_in_r²SCAN_eV": 0.55, "of_which_the_change_from_the_perfect_film_eV": 0.71, "absorption_in_the_perfect_film": {"cross-section_in_Mb_at_every_0.5_eV_from_528_eV": {"r²SCAN, whole hole": "0.00 0.00 0.00 0.00 0.01 0.03 0.09 0.22 0.48 0.79 0.93 0.95 0.86 0.65 0.55 0.68 0.81 0.85 0.80 0.72 0.71 0.72 0.72 0.67 0.54 0.44 0.39 0.37 0.39 0.41 0.37 0.31 0.31 0.33 0.34 0.32 0.30 0.30 0.33 0.35 0.35", "r²SCAN, half a hole": "0.00 0.00 0.00 0.01 0.02 0.07 0.15 0.30 0.55 0.80 0.94 0.95 0.83 0.67 0.65 0.79 0.92 0.99 0.96 0.93 0.92 0.92 0.93 0.82 0.66 0.56 0.51 0.51 0.53 0.49 0.43 0.41 0.41 0.40 0.38 0.36 0.34 0.36 0.38 0.40 0.39", "LAK, whole hole": "0.00 0.00 0.00 0.00 0.01 0.04 0.10 0.23 0.49 0.79 0.92 0.95 0.83 0.62 0.55 0.67 0.78 0.80 0.75 0.69 0.69 0.69 0.68 0.64 0.54 0.43 0.39 0.37 0.38 0.40 0.36 0.30 0.30 0.32 0.33 0.32 0.30 0.30 0.32 0.34 0.35"}, "peaks_in_eV_(and_Mb)": {"r²SCAN, whole hole": "533.4 (0.95), 536.5 (0.85), 542.4 (0.41), 545.0 (0.34)", "r²SCAN, half a hole": "533.2 (0.96), 536.5 (0.99)", "LAK, whole hole": "533.4 (0.95), 536.4 (0.80), 542.4 (0.40), 545.0 (0.33)"}, "edge_eV": {"r²SCAN, whole hole": 531.57, "r²SCAN, half a hole": 531.37, "LAK, whole hole": 531.55}, "mean_energy_eV": {"r²SCAN, whole hole": 538.22, "r²SCAN, half a hole": 538.38, "LAK, whole hole": 538.2}}, "absorption_with_the_defect": {"cross-section_in_Mb_at_every_0.5_eV_from_528_eV": {"r²SCAN, whole hole": "0.00 0.00 0.00 0.00 0.00 0.02 0.08 0.20 0.45 0.72 0.95 1.15 1.24 1.21 1.05 0.76 0.54 0.47 0.49 0.53 0.55 0.54 0.49 0.42 0.39 0.40 0.40 0.40 0.40 0.42 0.38 0.34 0.34 0.38 0.39 0.39 0.38 0.39 0.39 0.39 0.43", "r²SCAN, half a hole": "0.00 0.00 0.00 0.00 0.01 0.04 0.13 0.28 0.46 0.67 0.88 1.07 1.24 1.37 1.40 1.11 0.76 0.64 0.65 0.70 0.74 0.71 0.60 0.51 0.48 0.48 0.47 0.47 0.51 0.47 0.41 0.39 0.42 0.44 0.44 0.42 0.42 0.43 0.42 0.45 0.50", "LAK, whole hole": "0.00 0.00 0.00 0.00 0.00 0.03 0.09 0.22 0.48 0.76 0.98 1.14 1.18 1.17 1.02 0.72 0.52 0.46 0.49 0.51 0.52 0.51 0.46 0.39 0.37 0.38 0.39 0.38 0.38 0.39 0.37 0.33 0.34 0.38 0.39 0.39 0.38 0.38 0.39 0.39 0.43"}, "peaks_in_eV_(and_Mb)": {"r²SCAN, whole hole": "534.1 (1.24), 538.1 (0.55)", "r²SCAN, half a hole": "534.8 (1.41), 538.1 (0.74), 542.0 (0.51)", "LAK, whole hole": "534.3 (1.18), 537.9 (0.52)"}, "edge_eV": {"r²SCAN, whole hole": 531.61, "r²SCAN, half a hole": 531.41, "LAK, whole hole": 531.56}, "mean_energy_eV": {"r²SCAN, whole hole": 538.2, "r²SCAN, half a hole": 538.27, "LAK, whole hole": 538.15}}, "change_from_the_perfect_film_eV": {"edge": {"r²SCAN, whole hole": 0.04, "r²SCAN, half a hole": 0.04, "LAK, whole hole": 0.01}, "mean energy": {"r²SCAN, whole hole": -0.03, "r²SCAN, half a hole": -0.12, "LAK, whole hole": -0.05}}, "run_times": ["r²SCAN ground state, with core levels and field gradients, in VASP, 2 runs (167 to 168 atoms): 680 to 799 s each on 16 vCPUs (AMD EPYC, Intel Xeon).", "r²SCAN single point with a core hole, and its absorption at that density, in VASP, 2 runs (167 to 168 atoms): 1,800 to 2,547 s each on 16 vCPUs (AMD EPYC).", "r²SCAN single point with half a core hole, and its absorption at that density, in VASP, 2 runs (167 to 168 atoms): 2,387 to 2,777 s each on 16 vCPUs (AMD EPYC).", "LAK single point with a core hole, and its absorption at that density, in VASP, 2 runs (167 to 168 atoms): 2,283 to 2,795 s each on 16 vCPUs (AMD EPYC).", "LAK ground state, with core levels and field gradients, in VASP, 2 runs (167 to 168 atoms): 767 to 1,121 s each on 16 vCPUs (AMD EPYC)."]}